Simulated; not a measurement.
{"formula": "Sb4(P2Se6)3", "space_group": "P2_1/c", "property": "point defect", "of": {"defect": "S on Se's site", "site": ["Se", "4e", 0.4327, 0.1423, 0.3829]}, "method": {"name": "r²SCAN+rVV10 supercell at one k-point, searched from several starting structures in PBEsol, corrected for its size, and set against HSE06's band edges", "program": "VASP 6.6.1, with our DFT code for the band edges and the permittivity, and pydefect 0.10.1 for the correction", "known_error": "This sort of defect wasn't checked systematically, but donors' levels deeper than 0.1 eV were 0.4 eV from measured ones on average, and anion vacancies' 0.6 eV; formation energies were 0.5 eV off for Schottky and Frenkel pairs, nearly all in halides, and a like calculation of neutral oxygen vacancies was 0.8 eV off."}, "notes": ["An electron that might trap itself beside it wasn't sought. Only the nearest neighbours are listed, so longer bonds may be left out.", "The remaining notes are on the crystal's structure and ground state.", "The gap in r²SCAN+rVV10 is typically 20 to 30% too narrow, by our tests."], "values": {"host_band_gap_eV": 2.07, "stable_charges": [0], "transition_levels": [], "formation_energy_with_fermi_level_at_valence_band_top_eV": {"0": -0.02}, "formation_energy_with_fermi_level_in_mid_gap_eV": -0.02, "growth_for_these_energies": {"favours_the_defect": "most", "chemical_potentials_from_elements_at_0_K_eV": {"S": -0.33, "Se": -0.15}, "in_equilibrium_with": ["solid PS (structure by analogy)", "solid SbPS₄ from the Materials Project"]}}, "structure": {"cell": {"a": 9.553, "b": 7.49, "c": 22.884, "beta": 113.64}, "sites": [["Sb", "4e", 0.0531, 0.0906, 0.343], ["Sb", "4e", 0.3896, 0.2129, 0.6422], ["P", "4e", 0.0752, 0.0704, 0.1439], ["P", "4e", 0.2472, 0.6491, 0.6856], ["P", "4e", 0.4229, 0.5477, 0.9513], ["Se", "4e", 0.1255, 0.1526, 0.0608], ["Se", "4e", 0.1483, 0.0537, 0.8811], ["Se", "4e", 0.1491, 0.2258, 0.7176], ["Se", "4e", 0.1578, 0.6498, 0.1077], ["Se", "4e", 0.1985, 0.5766, 0.9575], ["Se", "4e", 0.2242, 0.7487, 0.2698], ["Se", "4e", 0.4327, 0.1423, 0.3829], ["Se", "4e", 0.4739, 0.5356, 0.7025], ["Se", "4e", 0.4823, 0.1834, 0.053]], "relaxed_in": "r²SCAN+rVV10", "starting_structure": "a calculated one from the Materials Project"}, "ground_state": {"method": "r²SCAN+rVV10", "program": "our DFT code", "energy_above_hull_meV_per_atom": 0, "magnetic_order": "none"}, "notes_on_the_results": {"notes": ["Charges from +2 to −2 were calculated, in a supercell of 112 atoms whose images lie 12.1 Å apart. There, at one mean-value k-point, away from Γ, VASP relaxed 16 defect structures with PBEsol, and then, with r²SCAN+rVV10, the best at each charge that the defect held. A relaxation stops, often at its first step in the second functional, once it is predicted to gain under 4 meV more in the first or 8 meV in the second, and that gain is counted. One that runs out of steps may have up to 50 meV left. The size correction (after Kumagai and Oba) uses a static permittivity of 13 to 50 by axis. Of three sites it is on the one that is lowest at a charge of 0, by 0.00 and 0.03 eV in PBEsol. Its other charges were started only there, and on another site its levels may differ. Of the nine sites that Se has, only three were calculated.", "Aligned by the mean electrostatic potential, HSE06's valence-band top lies 0.24 eV below r²SCAN+rVV10's, and its conduction-band bottom 0.18 eV above r²SCAN+rVV10's, whose gap is 1.65 eV with the supercell's settings. These values leave out spin–orbit coupling, which narrows the ground state's gap by 0.04 eV. Unless it is said below, a deep level stays put while those edges move, so its depth changes by that edge's shift.", "The defect is neutral at every Fermi level, with no level in the gap.", "At a charge of 0, it has 1 P at 1.97 Å, where Se had 1 P at 2.15 Å.", "When neutral it costs about nothing, so it mixes freely with the host."]}, "run_times": {"this_property": ["Our DFT code, r²SCAN single point, 2 runs (56 atoms): 18 s (9 k-points) and 47 s (32 k-points) on 16 vCPUs (AMD EPYC).", "Our DFT code, r²SCAN single point with band energies, 4 runs (56 atoms): from 33 s (18 k-points, bands at 4 k-points) to 1.9 min (9 k-points, bands at 32 k-points) on 16 vCPUs, summing to 4.7 min.", "Our DFT code, HSE06 single point with band energies (56 atoms, 4 k-points, bands at 3 k-points): 2.7 h on 32 vCPUs (AMD EPYC).", "Our DFT code, r²SCAN DFPT Γ-point phonons, permittivity and Born charges with their ground state (56 atoms, 12 k-points, 24-point k-mesh for the density and further k-points of its own for the field's response): 22 min on 16 vCPUs (AMD EPYC).", "Our DFT code, r²SCAN DFPT Γ-point phonons with their ground state (56 atoms, 40 k-points): 34 min on 16 vCPUs (AMD EPYC).", "pydefect, finite-size charge corrections, 12 runs: 2 to 6 s each on 4 vCPUs, summing to 38 s.", "Its runs, timed or not, include those on the perfect crystal, and any on an element, but not those behind its hull of competing phases."]}}